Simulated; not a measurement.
{"formula": "CsYMgI6", "space_group": "P312", "property": "electric field gradients and quadrupole couplings", "method": {"name": "r²SCAN+rVV10", "program": "dft", "known_error": "In our tests on 74 crystals, 83 quadrupole couplings of various elements lay typically 10% from the measured ones, and within 25% four times in five, though small ones can be far off."}, "notes": ["The gradients are for atoms at rest. Vzz is the tensor's principal value of largest size. A coupling is the size of eQVzz/h, for the isotope's tabulated quadrupole moment Q (Stone, IAEA, INDC(NDS)-0833, 2021).", "Spin–orbit coupling is left out, which can move the gradients at and beside I. In our tests it moved some heavy elements' by next to nothing, and Bi's in Bi₂Se₃ by over half.", "The remaining notes are on the crystal's structure and ground state.", "The gap of a halide in r²SCAN+rVV10 is typically 25 to 35% too narrow, by our tests.", "With spin–orbit coupling a gap in r²SCAN+rVV10 is usually too narrow, so it needn't be nearer the real one than the gap without."], "structure": {"cell": {"a": 7.609, "c": 8.582}, "sites": [["Cs", "1a", 0, 0, 0], ["Y", "1d", "1/3", "2/3", 0.5], ["Mg", "1f", "2/3", "1/3", 0.5], ["I", "6l", 0.3681, 0.0097, 0.2999]], "relaxed_in": "r²SCAN+rVV10", "starting_structure": "a calculated one from the Alexandria database"}, "values": {"sites": {"Cs": {"Vzz_1e21_V_per_m2": -4.42, "asymmetry": 0.0, "isotope": "133Cs", "quadrupole_coupling_size_MHz": 0.367, "highest_NQR_line_MHz": 0.079}, "Y": {"Vzz_1e21_V_per_m2": 0.139, "asymmetry": 0.0}, "Mg": {"Vzz_1e21_V_per_m2": -0.123, "asymmetry": 0.0, "isotope": "25Mg", "quadrupole_coupling_size_MHz": 0.593, "highest_NQR_line_MHz": 0.178}, "I": {"Vzz_1e21_V_per_m2": -16.7, "asymmetry": 0.24, "Vzz_axis": "at 88° to its shortest bond (to Mg)", "isotope": "127I", "quadrupole_coupling_size_MHz": 278, "highest_NQR_line_MHz": 82.3}}}, "ground_state": {"method": "r²SCAN+rVV10", "program": "dft", "energy_above_hull_meV_per_atom": 48, "magnetic_order": "none"}, "notes_on_the_results": {"notes": ["By Löwdin's projections, I's p orbital along the axis of Vzz holds 1.90 electrons, and the two across it 1.79 each on average. These counts move charge from anions to cations, so they compare only between sites with like neighbours, and to about 0.03 electron. In our tests an imbalance of under 0.2 electron followed the gradient poorly."]}, "run_times": {"this_property": ["r²SCAN+rVV10 single point with electric field gradients (9 atoms, 5×5×5 k-mesh): 46 s on 4 vCPUs (Intel Xeon).", "r²SCAN+rVV10 single point (9 atoms, 5×5×5 k-mesh): 59 s on 4 vCPUs (Intel Xeon).", "Together these used 7.0 vCPU-minutes."]}}